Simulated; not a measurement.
{"formula": "Li2NiGe3O8", "space_group": "P4_332", "property": "infrared spectrum", "method": {"name": "r²SCAN+U (U = 2.4 eV on Ni), from the harmonic vibrations at Γ and the Born charges, with those charges from Berry phases, and with the electronic permittivity in HSE06", "program": "dft", "known_error": "In our tests of r²SCAN on 200 measured infrared and Raman lines of 41 crystals, half of the frequencies were within 1.6% and nine in ten within 7%, soft ones worst, but no intensity was compared with a measurement; none of those tests was on a magnet."}, "notes": ["Only a few kinds of bond are examined in naming a mode's motion, so it may also stretch others.", "The lines are at their harmonic, transverse frequencies. Stability away from Γ wasn't calculated. Intensities are areas, averaged over directions and for a mole of the formula as it's written. A relative one has the largest as 100, and is null where symmetry forbids the line. Only the main shares of the kinetic energy are given.", "The remaining notes are on the crystal's structure and ground state.", "In our tests on oxides of divalent Mn or Ni, the gap in r²SCAN with a U was mostly too narrow, by up to 1.8 eV.", "r²SCAN+U can choose the wrong magnetic order, or give one to a crystal that really has none."], "caution": "Some of these results are doubtful; see the notes after them.", "structure": {"cell": {"a": 8.189}, "sites": [["Li", "8c", 0.5034, 0.5034, 0.5034], ["Ni", "4a", 0.125, 0.125, 0.125], ["Ge", "12d", 0.125, 0.6222, 0.6278], ["O", "8c", 0.3659, 0.3659, 0.3659], ["O", "24e", 0.1, 0.8731, 0.1063]], "relaxed_in": "r²SCAN+U (U = 2.4 eV on Ni)", "starting_structure": "a measured one from the Crystallography Open Database"}, "values": {"infrared_active_lines": 21, "strongest_line_cm-1": 413, "its_intensity_km_per_mol": 3096, "total_intensity_km_per_mol": 8033, "highest_polar_longitudinal_frequency_cm-1": 729, "lines": [{"frequency_cm-1": 118, "symmetry": "E", "relative_intensity": null, "raman_active": true, "kinetic_energy": "Ge 54%, Ni 25%, O 21%"}, {"frequency_cm-1": 123, "symmetry": "T1", "relative_intensity": 0, "raman_active": false, "kinetic_energy": "Ge 59%, O 21%, Ni 19%"}, {"frequency_cm-1": 129, "symmetry": "A2", "relative_intensity": null, "raman_active": false, "kinetic_energy": "Ge 68%, O 20%"}, {"frequency_cm-1": 152, "symmetry": "T2", "relative_intensity": null, "raman_active": true, "kinetic_energy": "Ge 64%, Ni 27%"}, {"frequency_cm-1": 166, "symmetry": "A1", "relative_intensity": null, "raman_active": true, "kinetic_energy": "Ge 70%, O 25%"}, {"frequency_cm-1": 176, "symmetry": "T2", "relative_intensity": null, "raman_active": true, "kinetic_energy": "Ge 62%, O 24%"}, {"frequency_cm-1": 182, "symmetry": "E", "relative_intensity": null, "raman_active": true, "kinetic_energy": "Ge 43%, Ni 31%, O 21%"}, {"frequency_cm-1": 200, "symmetry": "T2", "relative_intensity": null, "raman_active": true, "kinetic_energy": "Ge 86%"}, {"frequency_cm-1": 204, "symmetry": "T2", "relative_intensity": null, "raman_active": true, "kinetic_energy": "Ni 48%, Ge 37%"}, {"frequency_cm-1": 207, "symmetry": "T1", "relative_intensity": 0, "raman_active": false, "kinetic_energy": "Ge 55%, Ni 38%"}, {"frequency_cm-1": 216, "symmetry": "T1", "relative_intensity": 0, "raman_active": false, "kinetic_energy": "Ge 60%, Ni 21%, O 19%"}, {"frequency_cm-1": 241, "symmetry": "E", "relative_intensity": null, "raman_active": true, "kinetic_energy": "Ge 64%, Ni 29%"}, {"frequency_cm-1": 261, "symmetry": "T1", "relative_intensity": 2, "raman_active": false, "kinetic_energy": "Ge 64%, Ni 22%"}, {"frequency_cm-1": 264, "symmetry": "E", "relative_intensity": null, "raman_active": true, "kinetic_energy": "Ge 86%"}, {"frequency_cm-1": 270, "symmetry": "A2", "relative_intensity": null, "raman_active": false, "kinetic_energy": "Ni 68%, Ge 25%"}, {"frequency_cm-1": 276, "symmetry": "T1", "relative_intensity": 7, "raman_active": false, "kinetic_energy": "Ge 38%, Ni 36%"}, {"frequency_cm-1": 327, "symmetry": "T1", "relative_intensity": 0, "raman_active": false, "kinetic_energy": "O 70%, Ge 15%"}, {"frequency_cm-1": 344, "symmetry": "T2", "relative_intensity": null, "raman_active": true, "kinetic_energy": "O 84%"}, {"frequency_cm-1": 346, "symmetry": "E", "relative_intensity": null, "raman_active": true, "kinetic_energy": "O 75%, Li 20%"}, {"frequency_cm-1": 350, "symmetry": "T1", "relative_intensity": 0, "raman_active": false, "kinetic_energy": "Ge 33%, O 28%, Li 25%"}, {"frequency_cm-1": 361, "symmetry": "E", "relative_intensity": null, "raman_active": true, "kinetic_energy": "O 76%"}, {"frequency_cm-1": 366, "symmetry": "T2", "relative_intensity": null, "raman_active": true, "kinetic_energy": "Ge 54%, Li 22%, O 21%"}, {"frequency_cm-1": 372, "symmetry": "T1", "relative_intensity": 6, "raman_active": false, "kinetic_energy": "O 75%"}, {"frequency_cm-1": 385, "symmetry": "T1", "relative_intensity": 8, "raman_active": false, "kinetic_energy": "Li 64%, O 30%"}, {"frequency_cm-1": 388, "symmetry": "A2", "relative_intensity": null, "raman_active": false, "kinetic_energy": "Li 85%"}, {"frequency_cm-1": 395, "symmetry": "T2", "relative_intensity": null, "raman_active": true, "kinetic_energy": "O 55%, Li 38%"}, {"frequency_cm-1": 399, "symmetry": "T2", "relative_intensity": null, "raman_active": true, "kinetic_energy": "Li 48%, O 43%"}, {"frequency_cm-1": 404, "symmetry": "E", "relative_intensity": null, "raman_active": true, "kinetic_energy": "O 54%, Li 42%"}, {"frequency_cm-1": 405, "symmetry": "T1", "relative_intensity": 0, "raman_active": false, "kinetic_energy": "Li 55%, O 34%"}, {"frequency_cm-1": 407, "symmetry": "T2", "relative_intensity": null, "raman_active": true, "kinetic_energy": "O 43%, Li 42%"}, {"frequency_cm-1": 411, "symmetry": "A2", "relative_intensity": null, "raman_active": false, "kinetic_energy": "O 72%, Ge 16%"}, {"frequency_cm-1": 413, "symmetry": "T1", "relative_intensity": 100, "raman_active": false, "kinetic_energy": "O 62%, Li 30%"}, {"frequency_cm-1": 421, "symmetry": "E", "relative_intensity": null, "raman_active": true, "kinetic_energy": "Li 50%, O 40%", "motion": "stretches Li–O and Ge–O"}, {"frequency_cm-1": 425, "symmetry": "A1", "relative_intensity": null, "raman_active": true, "kinetic_energy": "Li 74%, O 22%", "motion": "stretches Li–O"}, {"frequency_cm-1": 432, "symmetry": "T2", "relative_intensity": null, "raman_active": true, "kinetic_energy": "Li 65%, O 28%", "motion": "stretches Li–O"}, {"frequency_cm-1": 445, "symmetry": "E", "relative_intensity": null, "raman_active": true, "kinetic_energy": "Li 52%, O 47%", "motion": "stretches Li–O"}, {"frequency_cm-1": 447, "symmetry": "T1", "relative_intensity": 24, "raman_active": false, "kinetic_energy": "O 63%, Li 20%, Ge 15%"}, {"frequency_cm-1": 449, "symmetry": "T1", "relative_intensity": 17, "raman_active": false, "kinetic_energy": "O 71%, Li 25%", "motion": "stretches Ge–O and Li–O"}, {"frequency_cm-1": 453, "symmetry": "E", "relative_intensity": null, "raman_active": true, "kinetic_energy": "O 86%", "motion": "stretches Ge–O"}, {"frequency_cm-1": 463, "symmetry": "T1", "relative_intensity": 13, "raman_active": false, "kinetic_energy": "O 47%, Li 33%, Ge 18%"}, {"frequency_cm-1": 463, "symmetry": "A2", "relative_intensity": null, "raman_active": false, "kinetic_energy": "Ge 73%, O 20%"}, {"frequency_cm-1": 469, "symmetry": "T2", "relative_intensity": null, "raman_active": true, "kinetic_energy": "O 75%, Li 21%", "motion": "stretches Ge–O"}, {"frequency_cm-1": 477, "symmetry": "A1", "relative_intensity": null, "raman_active": true, "kinetic_energy": "O 94%", "motion": "stretches Ge–O"}, {"frequency_cm-1": 489, "symmetry": "T2", "relative_intensity": null, "raman_active": true, "kinetic_energy": "O 78%, Li 16%", "motion": "stretches Ge–O"}, {"frequency_cm-1": 509, "symmetry": "T2", "relative_intensity": null, "raman_active": true, "kinetic_energy": "O 84%", "motion": "stretches Ge–O"}, {"frequency_cm-1": 517, "symmetry": "T1", "relative_intensity": 7, "raman_active": false, "kinetic_energy": "O 90%", "motion": "stretches Ge–O"}, {"frequency_cm-1": 528, "symmetry": "A2", "relative_intensity": null, "raman_active": false, "kinetic_energy": "O 90%", "motion": "stretches Ge–O"}, {"frequency_cm-1": 536, "symmetry": "A2", "relative_intensity": null, "raman_active": false, "kinetic_energy": "O 82%", "motion": "stretches Ge–O and Li–O"}, {"frequency_cm-1": 544, "symmetry": "A1", "relative_intensity": null, "raman_active": true, "kinetic_energy": "O 79%, Li 16%", "motion": "stretches Li–O and Ge–O"}, {"frequency_cm-1": 551, "symmetry": "T2", "relative_intensity": null, "raman_active": true, "kinetic_energy": "O 86%"}, {"frequency_cm-1": 553, "symmetry": "T1", "relative_intensity": 46, "raman_active": false, "kinetic_energy": "O 85%", "motion": "stretches Ge–O"}, {"frequency_cm-1": 576, "symmetry": "T1", "relative_intensity": 27, "raman_active": false, "kinetic_energy": "O 90%", "motion": "stretches Ge–O"}, {"frequency_cm-1": 580, "symmetry": "E", "relative_intensity": null, "raman_active": true, "kinetic_energy": "O 87%", "motion": "stretches Ge–O"}, {"frequency_cm-1": 592, "symmetry": "T2", "relative_intensity": null, "raman_active": true, "kinetic_energy": "O 96%", "motion": "stretches Ge–O"}, {"frequency_cm-1": 593, "symmetry": "E", "relative_intensity": null, "raman_active": true, "kinetic_energy": "O 89%", "motion": "stretches Ge–O"}, {"frequency_cm-1": 597, "symmetry": "T2", "relative_intensity": null, "raman_active": true, "kinetic_energy": "O 83%", "motion": "stretches Ge–O"}, {"frequency_cm-1": 601, "symmetry": "A1", "relative_intensity": null, "raman_active": true, "kinetic_energy": "O 80%, Ge 16%", "motion": "stretches Ge–O"}, {"frequency_cm-1": 604, "symmetry": "T1", "relative_intensity": 0, "raman_active": false, "kinetic_energy": "O 91%", "motion": "stretches Ge–O"}, {"frequency_cm-1": 617, "symmetry": "E", "relative_intensity": null, "raman_active": true, "kinetic_energy": "O 95%", "motion": "stretches Ge–O"}, {"frequency_cm-1": 634, "symmetry": "T1", "relative_intensity": 0, "raman_active": false, "kinetic_energy": "O 84%, Ge 15%", "motion": "stretches Ge–O"}, {"frequency_cm-1": 635, "symmetry": "T2", "relative_intensity": null, "raman_active": true, "kinetic_energy": "O 92%", "motion": "stretches Ge–O"}, {"frequency_cm-1": 639, "symmetry": "T1", "relative_intensity": 0, "raman_active": false, "kinetic_energy": "O 90%", "motion": "stretches Ge–O"}, {"frequency_cm-1": 662, "symmetry": "E", "relative_intensity": null, "raman_active": true, "kinetic_energy": "O 93%", "motion": "stretches Ge–O"}, {"frequency_cm-1": 663, "symmetry": "T2", "relative_intensity": null, "raman_active": true, "kinetic_energy": "O 93%", "motion": "stretches Ge–O"}, {"frequency_cm-1": 667, "symmetry": "T2", "relative_intensity": null, "raman_active": true, "kinetic_energy": "O 88%", "motion": "stretches Ge–O"}, {"frequency_cm-1": 689, "symmetry": "A2", "relative_intensity": null, "raman_active": false, "kinetic_energy": "O 98%", "motion": "stretches Ge–O"}, {"frequency_cm-1": 695, "symmetry": "A1", "relative_intensity": null, "raman_active": true, "kinetic_energy": "O 99%", "motion": "stretches Ge–O"}, {"frequency_cm-1": 698, "symmetry": "T2", "relative_intensity": null, "raman_active": true, "kinetic_energy": "O 91%", "motion": "stretches Ge–O and Li–O"}, {"frequency_cm-1": 704, "symmetry": "T1", "relative_intensity": 0, "raman_active": false, "kinetic_energy": "O 90%", "motion": "stretches Ge–O and Li–O"}]}, "ground_state": {"method": "r²SCAN+U", "program": "dft", "energy_above_hull_meV_per_atom": 0, "magnetic_order": "ferromagnetic", "kind_of_order_is_decided_in_this_method": false}, "notes_on_the_results": {"notes": ["Those differ slightly, which adds to the error of any difference between the runs, and can by itself fail a check.", "The field's k-mesh was a little too coarse. So HSE06's response is corrected by half of the change that PBEsol+U shows from that mesh to a converged one, since HSE06's electronic permittivity changed by about that share in our tests. Uncorrected, the mean electronic permittivity is 3.30. In our tests HSE06's electronic permittivity was 5% below the measured one in MnO, and 7 to 25% below PBEsol+U's in four oxides.", "By symmetry, the optical modes are 6A1 + 14E + 20T2, seen in Raman spectra alone; 21T1, seen in infrared spectra alone; and 8A2, seen in neither.", "The Born charges, as means over directions and each element's atoms, are 1.14 for Li, 1.80 for Ni, 3.58 for Ge and −1.85 for O. A line's dipole needn't follow from the mean Born charges, since their principal values run from 1.29 to 2.82 for Ni and from 2.79 to 5.00 for Ge. A flat surface's strongest phonon polariton, at which the permittivity is −1, lies at 683 cm⁻¹, and most of its motion is that of lines of higher frequency than the one at 413 cm⁻¹.", "The remaining notes are on the crystal's structure and ground state.", "The magnetic order is undecided, since the lowest states are too close to rank with confidence.", "The gap depends on the order: in r²SCAN+U and on the same k-points, another state, with opposed spins and no net moment, has a gap that is 0.05 eV wider."]}, "run_times": {"this_property": ["r²SCAN+U finite-difference Γ-point phonons with their ground state (56 atoms, 3×3×3 k-mesh, spin-polarised): 8.6 min on 16 vCPUs (AMD EPYC).", "r²SCAN+U single point with Berry-phase polarisation, 15 runs (56 atoms, 3×3×3 k-mesh, spin-polarised): 30 to 74 s each on 16 vCPUs, summing to 12 min.", "HSE06 single point (56 atoms, 4 k-points, spin-polarised): 22 s on 16 vCPUs (AMD EPYC).", "HSE06 DFPT permittivity and Born charges with their ground state (56 atoms, 4 k-points, spin-polarised): 7.1 min on 32 vCPUs (AMD EPYC).", "PBEsol+U single point (56 atoms, 3×3×3 k-mesh, spin-polarised): 37 s on 4 vCPUs (Intel Xeon).", "PBEsol+U single point (56 atoms, 5×5×5 k-mesh, spin-polarised): 20 s on 16 vCPUs (AMD EPYC).", "PBEsol+U single point with band energies, 2 runs (56 atoms, 5×5×5 k-mesh, spin-polarised): 28 s (bands at 15 k-points) and 36 s (bands at 26 k-points) on 16 vCPUs (AMD EPYC).", "PBEsol+U DFPT permittivity and Born charges with their ground state (56 atoms, 4 k-points, spin-polarised): 2.9 min on 16 vCPUs (Intel Xeon).", "PBEsol+U DFPT permittivity and Born charges with their ground state (56 atoms, 3×3×3 k-mesh, further k-points of its own for the field's response, spin-polarised): 70 s on 16 vCPUs (AMD EPYC).", "Together these used 11 vCPU-hours."]}}